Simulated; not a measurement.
{"formula": "Sr2MnGaO5", "space_group": "Fmmm", "property": "magnetocrystalline anisotropy and orbital moments", "method": {"name": "r²SCAN with spin–orbit coupling, in the projected form, by second variation, without the spins' canting", "program": "dft", "known_error": "Our tests hardly cover such a crystal, and so don't give its error. r²SCAN has no unique form for spins that can tilt. On 60 random magnets with small cells, in the DFT code but with older PAW data and coarser k-meshes, the spin–orbit part in its multicollinear form, which we trust less, differed from the projected form's by a median of 21%, and had the other sign for 6."}, "notes": ["None of the insulators with first-row d³ or high-spin d⁵ ions that we set against measurement had a measured anisotropy over 0.3 meV per magnetic atom. Where the calculated one was larger, PBE and r²SCAN have differed by as much as a factor of two or three.", "The anisotropy is for 0 K, and includes the dipolar energy. We haven't tested the orbital moments against measurements.", "An element's sites are numbered as they come in the structure.", "The remaining notes are on the crystal's structure and ground state.", "The crystal lies 21 meV per atom above another structure of this formula, a measured one (COD 1525541) in space group Ima2.", "In our tests on oxides, the gap in r²SCAN with a U missed measured ones by 0.5 eV on average, and was about as often too wide as too narrow.", "r²SCAN+U can choose the wrong magnetic order, or give one to a crystal that really has none."], "caution": "Some of these results are doubtful; see the notes after them.", "structure": {"cell": {"a": 7.605, "b": 7.694, "c": 16.49}, "sites": [["Sr", "16m", 0, 0.2384, 0.1385], ["Mn", "8d", 0.25, 0, 0.25], ["Ga", "8g", 0.3174, 0, 0], ["O", "8f", 0.25, 0.25, 0.25], ["O", "8h", 0, 0.3276, 0], ["O", "8i", 0, 0, 0.2547], ["O", "16n", 0.2301, 0, 0.1037]], "relaxed_in": "r²SCAN+U (U = 1.7 eV on Mn)", "starting_structure": "a calculated one from the Materials Project"}, "values": {"anisotropy_constant_MJ_per_m3": 0.9, "anisotropy_energy_meV_per_magnetic_atom": 0.67, "easy_axis": "c", "hard_axis": "a", "direction_is_clear_of_the_known_error": null, "orbital_moments_μB": {"spins along c": {"Mn": -0.021}, "spins along b": {"Mn": -0.002}}}, "ground_state": {"method": "r²SCAN+U", "program": "dft", "energy_above_hull_meV_per_atom": 21, "magnetic_order": "antiferromagnetic"}, "notes_on_the_results": {"notes": ["In the calculated order, spins are opposed in all of the Mn–Mn pairs at 3.80 Å and in all at 3.85 Å. The real crystal's pattern can be another.", "These values may be far off, even in sign, since it is an insulator whose Mn has 4 of one spin's d orbitals, and none of the other's, over 80% full.", "Spin–orbit coupling is added to the collinear state by second variation. In r²SCAN the spin moments within atomic spheres are Mn ±3.14, O4 ±0.03 μB. This calculation leaves out the U, so its moments and gap differ from the ground state's. Without spin–orbit coupling, and on a rough k-mesh, the gap is about 1.3 eV.", "The easiest direction comes out as c. Spins along b cost 0.67 meV per magnetic atom more, and along a, the hardest, 0.70. The barrier between the first two is K = 0.90 MJ/m³.", "In meV per magnetic atom, the energy along b less that along c is made of +0.65 from spin–orbit coupling in second variation and +0.02 from the dipolar fields between the atoms (without a sample's shape). Half the change in each element's spin–orbit energy is Sr +0.00, Mn +0.67, Ga +0.00, O −0.02. That splits what two elements cause together equally between them, and would add up to the first part if second order were exact.", "Orbital moments are means over a site's atoms, projected on orthogonalised (Löwdin) atomic orbitals, in second variation, and positive where parallel to the atom's spin.", "The dipolar part is summed over the spin density of the run without spin–orbit coupling. It leaves out each atom's field on itself, taking an atom to be all the points that lie nearest to it. With touching spheres as the atoms, it would be +0.05 meV per magnetic atom, in place of +0.02.", "In its projected form, r²SCAN sees the spin density only along the direction that is being tested, so a tilt of the spins away from that direction has no exchange field. Symmetry lets the spins cant when they lie along some of these directions. The projected form leaves out the energy of that canting, which can exceed the whole anisotropy, and reverse its sign. Second variation in the multicollinear form, which includes canting but can also give an ion a false anisotropy, above all one of spin ½, would make the whole energy along b less that along c +0.64 meV per magnetic atom, in place of +0.67.", "The finest k-mesh has 360 points, with a smearing of 0.05 eV. The directions are compared by their free energies at that smearing. The PAW data and the cutoff, of 594 eV, are the defaults of the DFT code.", "The remaining notes are on the crystal's structure and ground state.", "The crystal's relaxation began in space group C2/m with 18 atoms in the primitive cell, and ended within 0.03 Å of the higher symmetry of space group Fmmm."]}, "run_times": {"this_property": ["r²SCAN single point (18 atoms, 45 k-points, spin-polarised): 27 s on 4 vCPUs (Intel Xeon).", "NumPy and SciPy, dipolar sum over the spin density: 15 s on 4 vCPUs (Intel Xeon).", "r²SCAN single point with force-theorem magnetic anisotropy, continued from the converged state, 2 runs (18 atoms, 45 k-points, 360-point k-mesh for the non-self-consistent bands, spin-polarised): 2.7 to 5.2 min each on 4 vCPUs (Intel Xeon).", "Together these used 35 vCPU-minutes."]}}